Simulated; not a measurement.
{"series": "X–H → bare X + H on a nearby anion (X is the site's own atom), at the dangling bond that H191 leaves in a stack of amorphous HfO₂ on monolayer MoS₂, and in stacks of the same bonding, by the sheet's metal", "what_changes": "the sheet's metal", "about": "These values are gathered from the members' own records, and the series may have further members that aren't given here. A pair of members is compared in the methods that have both. The methods disagree on it if two put it in opposite orders, each by more than any stated margin, and it's otherwise too close to tell if one is within that margin. Signs are counted likewise. A percentage is null where the mean size is within the margin. Agreement between methods doesn't show that they're right.", "quantities": [{"quantity": "the barrier from the start, in eV", "methods_and_checks": ["Plane-wave PAW DFT, with waves that fade out about a cutoff of 510 eV and end at 561, the one k-point (¼, ¼, ¼) and 0.01 eV of Gaussian smearing. A learned potential proposed each route, and r²SCAN and HSE06 each relaxed its ends and its elastic band, unless a member's note says otherwise. The other hybrids are single points on HSE06's path, and the other functionals on r²SCAN's. Each member has its own lowest route, so the partner atoms can differ, as well as what the series changes. A route has a start and an end. Each is this route's own local minimum, with the reactants or the products side by side, and their lowest form can lie well under it. In this stack r²SCAN has rVV10 and HSE06 has D3(BJ), and the others have no dispersion. Against 10 measured activation energies of H₂'s reaction with dangling bonds and of the H's loss, with zero-point terms, HSE06 was 0.35 eV off on average (16% of their size). That missed our marks, but beat predicting no change between like cases. The others' mean misses were: HISS 0.36 eV (17%), r²SCAN 0.39 eV (18%). At the Si and Ge of a channel, its barriers counted from H₂ in the gas were on average 0.33 eV too low (21%), and its energies to free an H atom 0.48 eV too high (18%). Some of the measured barriers count from H₂ dissolved in the oxide, which could move that first error by 0.1 eV (6%) either way. Those are all in Si, SiGe, SiC or SiO₂, and no other material's, passivant's or step's energy was checked."], "members": [{"member": "Mo: a dangling bond on O, backed by three Hf, with monolayer MoS₂", "HSE06": 0.68, "HISS": 0.71, "r²SCAN": 0.69, "RPBE": 0.77}, {"member": "W: a dangling bond on O, backed by three Hf, with monolayer WS₂", "HSE06": 0.68, "HISS": 0.72, "r²SCAN": 0.69, "RPBE": 0.78}], "agreement": {"margin": 0.05, "all methods": {"on_each_member's_sign": {"agree": 2, "disagree": 0}, "on_each_pair's_order": {"agree": 0, "disagree": 0, "too_close_to_tell": 1}}, "HISS against HSE06": {"on_each_member's_sign": {"agree": 2, "disagree": 0}, "on_each_pair's_order": {"agree": 0, "disagree": 0, "too_close_to_tell": 1}, "mean_difference": 0.035, "mean_absolute_difference_as_percent_of_the_mean_size": 5.1, "mean_absolute_difference_in_changes_between_members_as_percent_of_their_mean_size": null}, "r²SCAN against HSE06": {"on_each_member's_sign": {"agree": 2, "disagree": 0}, "on_each_pair's_order": {"agree": 0, "disagree": 0, "too_close_to_tell": 1}, "mean_difference": 0.01, "mean_absolute_difference_as_percent_of_the_mean_size": 1.5, "mean_absolute_difference_in_changes_between_members_as_percent_of_their_mean_size": null}, "RPBE against HSE06": {"on_each_member's_sign": {"agree": 2, "disagree": 0}, "on_each_pair's_order": {"agree": 0, "disagree": 0, "too_close_to_tell": 1}, "mean_difference": 0.095, "mean_absolute_difference_as_percent_of_the_mean_size": 14.0, "mean_absolute_difference_in_changes_between_members_as_percent_of_their_mean_size": null}}}, {"quantity": "the reverse barrier, in eV", "methods_and_checks": ["Plane-wave PAW DFT, with waves that fade out about a cutoff of 510 eV and end at 561, the one k-point (¼, ¼, ¼) and 0.01 eV of Gaussian smearing. A learned potential proposed each route, and r²SCAN and HSE06 each relaxed its ends and its elastic band, unless a member's note says otherwise. The other hybrids are single points on HSE06's path, and the other functionals on r²SCAN's. Each member has its own lowest route, so the partner atoms can differ, as well as what the series changes. A route has a start and an end. Each is this route's own local minimum, with the reactants or the products side by side, and their lowest form can lie well under it. In this stack r²SCAN has rVV10 and HSE06 has D3(BJ), and the others have no dispersion. Against 10 measured activation energies of H₂'s reaction with dangling bonds and of the H's loss, with zero-point terms, HSE06 was 0.35 eV off on average (16% of their size). That missed our marks, but beat predicting no change between like cases. The others' mean misses were: HISS 0.36 eV (17%), r²SCAN 0.39 eV (18%). At the Si and Ge of a channel, its barriers counted from H₂ in the gas were on average 0.33 eV too low (21%), and its energies to free an H atom 0.48 eV too high (18%). Some of the measured barriers count from H₂ dissolved in the oxide, which could move that first error by 0.1 eV (6%) either way. Those are all in Si, SiGe, SiC or SiO₂, and no other material's, passivant's or step's energy was checked."], "members": [{"member": "Mo: a dangling bond on O, backed by three Hf, with monolayer MoS₂", "HSE06": 1.1, "HISS": 1.19, "r²SCAN": 1.12, "RPBE": 1.17}, {"member": "W: a dangling bond on O, backed by three Hf, with monolayer WS₂", "HSE06": 1.11, "HISS": 1.21, "r²SCAN": 1.12, "RPBE": 1.18}], "agreement": {"margin": 0.05, "all methods": {"on_each_member's_sign": {"agree": 2, "disagree": 0}, "on_each_pair's_order": {"agree": 0, "disagree": 0, "too_close_to_tell": 1}}, "HISS against HSE06": {"on_each_member's_sign": {"agree": 2, "disagree": 0}, "on_each_pair's_order": {"agree": 0, "disagree": 0, "too_close_to_tell": 1}, "mean_difference": 0.095, "mean_absolute_difference_as_percent_of_the_mean_size": 8.6, "mean_absolute_difference_in_changes_between_members_as_percent_of_their_mean_size": null}, "r²SCAN against HSE06": {"on_each_member's_sign": {"agree": 2, "disagree": 0}, "on_each_pair's_order": {"agree": 0, "disagree": 0, "too_close_to_tell": 1}, "mean_difference": 0.015, "mean_absolute_difference_as_percent_of_the_mean_size": 1.4, "mean_absolute_difference_in_changes_between_members_as_percent_of_their_mean_size": null}, "RPBE against HSE06": {"on_each_member's_sign": {"agree": 2, "disagree": 0}, "on_each_pair's_order": {"agree": 0, "disagree": 0, "too_close_to_tell": 1}, "mean_difference": 0.07, "mean_absolute_difference_as_percent_of_the_mean_size": 6.3, "mean_absolute_difference_in_changes_between_members_as_percent_of_their_mean_size": null}}}, {"quantity": "the reaction energy, in eV", "methods_and_checks": ["Plane-wave PAW DFT, with waves that fade out about a cutoff of 510 eV and end at 561, the one k-point (¼, ¼, ¼) and 0.01 eV of Gaussian smearing. A learned potential proposed each route, and r²SCAN and HSE06 each relaxed its ends and its elastic band, unless a member's note says otherwise. The other hybrids are single points on HSE06's path, and the other functionals on r²SCAN's. Each member has its own lowest route, so the partner atoms can differ, as well as what the series changes. A route has a start and an end. Each is this route's own local minimum, with the reactants or the products side by side, and their lowest form can lie well under it. In this stack r²SCAN has rVV10 and HSE06 has D3(BJ), and the others have no dispersion. Against 10 measured activation energies of H₂'s reaction with dangling bonds and of the H's loss, with zero-point terms, HSE06 was 0.35 eV off on average (16% of their size). That missed our marks, but beat predicting no change between like cases. The others' mean misses were: HISS 0.36 eV (17%), r²SCAN 0.39 eV (18%). At the Si and Ge of a channel, its barriers counted from H₂ in the gas were on average 0.33 eV too low (21%), and its energies to free an H atom 0.48 eV too high (18%). Some of the measured barriers count from H₂ dissolved in the oxide, which could move that first error by 0.1 eV (6%) either way. Those are all in Si, SiGe, SiC or SiO₂, and no other material's, passivant's or step's energy was checked."], "members": [{"member": "Mo: a dangling bond on O, backed by three Hf, with monolayer MoS₂", "HSE06": -0.42, "HISS": -0.48, "r²SCAN": -0.43, "RPBE": -0.4}, {"member": "W: a dangling bond on O, backed by three Hf, with monolayer WS₂", "HSE06": -0.43, "HISS": -0.49, "r²SCAN": -0.44, "RPBE": -0.4}], "agreement": {"margin": 0.05, "all methods": {"on_each_member's_sign": {"agree": 2, "disagree": 0}, "on_each_pair's_order": {"agree": 0, "disagree": 0, "too_close_to_tell": 1}}, "HISS against HSE06": {"on_each_member's_sign": {"agree": 2, "disagree": 0}, "on_each_pair's_order": {"agree": 0, "disagree": 0, "too_close_to_tell": 1}, "mean_difference": -0.06, "mean_absolute_difference_as_percent_of_the_mean_size": 14.1, "mean_absolute_difference_in_changes_between_members_as_percent_of_their_mean_size": null}, "r²SCAN against HSE06": {"on_each_member's_sign": {"agree": 2, "disagree": 0}, "on_each_pair's_order": {"agree": 0, "disagree": 0, "too_close_to_tell": 1}, "mean_difference": -0.01, "mean_absolute_difference_as_percent_of_the_mean_size": 2.4, "mean_absolute_difference_in_changes_between_members_as_percent_of_their_mean_size": null}, "RPBE against HSE06": {"on_each_member's_sign": {"agree": 2, "disagree": 0}, "on_each_pair's_order": {"agree": 0, "disagree": 0, "too_close_to_tell": 1}, "mean_difference": 0.025, "mean_absolute_difference_as_percent_of_the_mean_size": 5.9, "mean_absolute_difference_in_changes_between_members_as_percent_of_their_mean_size": null}}}, {"quantity": "the top's height over the separated reactants, with the site neutral, any molecule in the gas and any carrier at the band edge of the material that each member names, in eV", "methods_and_checks": ["Plane-wave PAW DFT, with waves that fade out about a cutoff of 510 eV and end at 561, the one k-point (¼, ¼, ¼) and 0.01 eV of Gaussian smearing. A learned potential proposed each route, and r²SCAN and HSE06 each relaxed its ends and its elastic band, unless a member's note says otherwise. The other hybrids are single points on HSE06's path, and the other functionals on r²SCAN's. Each member has its own lowest route, so the partner atoms can differ, as well as what the series changes. A route has a start and an end. Each is this route's own local minimum, with the reactants or the products side by side, and their lowest form can lie well under it. In this stack r²SCAN has rVV10 and HSE06 has D3(BJ), and the others have no dispersion. Against 10 measured activation energies of H₂'s reaction with dangling bonds and of the H's loss, with zero-point terms, HSE06 was 0.35 eV off on average (16% of their size). That missed our marks, but beat predicting no change between like cases. The others' mean misses were: HISS 0.36 eV (17%), r²SCAN 0.39 eV (18%). At the Si and Ge of a channel, its barriers counted from H₂ in the gas were on average 0.33 eV too low (21%), and its energies to free an H atom 0.48 eV too high (18%). Some of the measured barriers count from H₂ dissolved in the oxide, which could move that first error by 0.1 eV (6%) either way. Those are all in Si, SiGe, SiC or SiO₂, and no other material's, passivant's or step's energy was checked."], "members": [{"member": "Mo: a dangling bond on O, backed by three Hf, with monolayer MoS₂", "HSE06": 0.68, "HISS": 0.71, "r²SCAN": 0.69, "RPBE": 0.77}, {"member": "W: a dangling bond on O, backed by three Hf, with monolayer WS₂", "HSE06": 0.68, "HISS": 0.72, "r²SCAN": 0.69, "RPBE": 0.78}], "agreement": {"margin": 0.05, "all methods": {"on_each_member's_sign": {"agree": 2, "disagree": 0}, "on_each_pair's_order": {"agree": 0, "disagree": 0, "too_close_to_tell": 1}}, "HISS against HSE06": {"on_each_member's_sign": {"agree": 2, "disagree": 0}, "on_each_pair's_order": {"agree": 0, "disagree": 0, "too_close_to_tell": 1}, "mean_difference": 0.035, "mean_absolute_difference_as_percent_of_the_mean_size": 5.1, "mean_absolute_difference_in_changes_between_members_as_percent_of_their_mean_size": null}, "r²SCAN against HSE06": {"on_each_member's_sign": {"agree": 2, "disagree": 0}, "on_each_pair's_order": {"agree": 0, "disagree": 0, "too_close_to_tell": 1}, "mean_difference": 0.01, "mean_absolute_difference_as_percent_of_the_mean_size": 1.5, "mean_absolute_difference_in_changes_between_members_as_percent_of_their_mean_size": null}, "RPBE against HSE06": {"on_each_member's_sign": {"agree": 2, "disagree": 0}, "on_each_pair's_order": {"agree": 0, "disagree": 0, "too_close_to_tell": 1}, "mean_difference": 0.095, "mean_absolute_difference_as_percent_of_the_mean_size": 14.0, "mean_absolute_difference_in_changes_between_members_as_percent_of_their_mean_size": null}}}]}